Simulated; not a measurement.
{"formula": "VSeS", "space_group": "P3m1", "property": "band gap", "method": {"name": "HSE06, without phonons or spin–orbit coupling", "program": "dft", "known_error": "In our tests on 44 magnetic insulators of 3d metals, HSE06 missed the measured gap, mostly an edge of absorption, by 0.7 eV on average, and was usually too wide."}, "notes": ["The least direct gap is taken within one spin.", "HSE06's band edges were sought on its k-mesh, at points where the ground state's bands lie at or near their edges, and where its own levels pointed to a narrower gap. So a place that symmetry doesn't fix is usually taken from those bands, and is only rough.", "HSE06 can open a false gap in a magnetic chalcogenide, pnictide or intermetallic compound of V, Cr, Fe, Co or Ni that is really a metal, or make a real gap far too wide: in one of our tests three times the measured one.", "Coordinates of k are in the reciprocal axes of the conventional cell.", "The remaining notes are on the crystal's structure and ground state.", "Without a U, r²SCAN+rVV10 can turn an insulating sulfide or selenide with moments into a metal, as r²SCAN did GaV₄S₈ in our tests, though most such metals had no gap in HSE06 either.", "r²SCAN+rVV10 can give a metal moments that are too large, or that the real one lacks, and can choose the wrong order."], "caution": "The crystal's structure or ground state is in some doubt; see the notes after the results.", "values": {"band_gap_eV": 0.06, "gap_type": "between opposite spins", "valence_top_at": "Γ", "conduction_bottom_at": "near k = (0.25, 0, 0.2)", "least_direct_gap_eV": 0.94, "least_direct_gap_at": "Γ"}, "structure": {"cell": {"a": 3.333, "c": 5.948}, "sites": [["V", "1a", 0, 0, 0], ["Se", "1b", "1/3", "2/3", 0.2694], ["S", "1c", "2/3", "1/3", 0.774]], "relaxed_in": "r²SCAN+rVV10", "starting_structure": "a calculated one from the Alexandria database"}, "ground_state": {"method": "r²SCAN+rVV10", "program": "dft", "energy_above_hull_meV_per_atom": 40, "band_gap_eV": 0.0, "magnetic_order": "ferromagnetic", "kind_of_order_is_decided_in_this_method": false}, "notes_on_the_results": {"notes": ["The valence top is in the minority spin, and the conduction bottom in the other.", "The remaining notes are on the crystal's structure and ground state.", "The magnetic order is undecided, since the lowest states are too close to rank with confidence."]}, "run_times": {"this_property": ["HSE06 single point with band energies, 2 runs (3 atoms, 320 k-points, bands at 4 k-points, spin-polarised): 26 to 41 s each on 16 vCPUs (Intel Xeon).", "PBEsol+U single point, 4 runs (3 atoms, 75 k-points, spin-polarised): 6 to 10 s each on 4 vCPUs (Intel Xeon), summing to 32 s.", "PBEsol+U search for the lowest filling of the orbitals (3 atoms, 75 k-points, spin-polarised, light settings): 14 s on 4 vCPUs (Intel Xeon).", "HSE06 single point with band energies (3 atoms, 320 k-points, bands at 4 k-points, spin-polarised): 62 s on 16 vCPUs (AMD EPYC).", "Together these used 37 vCPU-minutes."]}}